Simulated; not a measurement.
{"formula": "K3ZnB5O10", "space_group": "P2_1/c", "property": "band gap", "method": {"name": "HSE06, without phonons or spin–orbit coupling, but for the values that name the coupling", "program": "dft"}, "notes": ["HSE06's band edges were sought on its k-mesh, at points where the ground state's bands lie at or near their edges, and where its own levels pointed to a narrower gap. So a place that symmetry doesn't fix is usually taken from those bands, and is only rough.", "Coordinates of k are in the reciprocal axes of the conventional cell."], "values": {"band_gap_eV": 6.1, "gap_type": "indirect", "valence_top_at": "near k = (0.15, 0.04, −0.34)", "conduction_bottom_at": "Γ", "least_direct_gap_eV": 6.13, "least_direct_gap_at": "Γ", "band_gap_with_spin_orbit_eV": 6.1}, "structure": {"cell": {"a": 7.688, "b": 19.146, "c": 8.062, "beta": 121.58}, "sites": [["K", "4e", 0.1581, 0.0789, 0.0123], ["K", "4e", 0.1775, 0.0625, 0.4647], ["K", "4e", 0.2643, 0.7455, 0.2234], ["Zn", "4e", 0.3283, 0.6064, 0.0041], ["B", "4e", 0.0743, 0.1973, 0.694], ["B", "4e", 0.325, 0.5767, 0.6602], ["B", "4e", 0.326, 0.5783, 0.3542], ["B", "4e", 0.3396, 0.2114, 0.3268], ["B", "4e", 0.4421, 0.1607, 0.8723], ["O", "4e", 0.1223, 0.6807, 0.8912], ["O", "4e", 0.1312, 0.2313, 0.222], ["O", "4e", 0.2226, 0.1468, 0.7565], ["O", "4e", 0.2468, 0.5527, 0.467], ["O", "4e", 0.2517, 0.5551, 0.172], ["O", "4e", 0.2588, 0.548, 0.7697], ["O", "4e", 0.3915, 0.1438, 0.3532], ["O", "4e", 0.4615, 0.6308, 0.7271], ["O", "4e", 0.4744, 0.6286, 0.4352], ["O", "4e", 0.4815, 0.2358, 0.8967]], "relaxed_in": "r²SCAN", "starting_structure": "a calculated one from the Materials Project"}, "ground_state": {"method": "r²SCAN", "program": "dft", "energy_above_hull_meV_per_atom": 3, "band_gap_eV": 4.86, "magnetic_order": "none"}, "notes_on_the_results": {"notes": ["At their nearest, the two edges' k-points lie 0.27 Å⁻¹ apart.", "Spin–orbit coupling doesn't change the gap in r²SCAN on this structure, and so is taken not to change HSE06's."], "on_the_method": {"known_error": "In our tests on 19 crystals other than halides to which it gave over 6 eV, HSE06 missed the measured gap, mostly an edge of absorption, by 0.65 eV on average, and was usually too narrow."}}, "run_times": {"this_property": ["HSE06 single point with band energies (76 atoms, 6 k-points, bands at 7 k-points): 65 s on 32 vCPUs (AMD EPYC).", "r²SCAN+SOC single point with band energies (76 atoms, 12 k-points, with a search for the band edges over many further k-points): 71 s on 16 vCPUs (AMD EPYC).", "Together these used 54 vCPU-minutes.", "Of these, the runs added for a study of the band edges with spin–orbit coupling (methods run: r²SCAN+SOC) used 19 vCPU-minutes.", "A calculation may also rest on runs that weren't added for it."]}}